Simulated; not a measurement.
{"formula": "PtSnSe", "space_group": "Pca2_1", "property": "electronic permittivity and Born charges", "method": {"name": "HSE06 perturbation theory, with the ions held, on the structure from r²SCAN", "program": "dft", "known_error": "In our tests of HSE06 on 19 crystals without moments, the electronic permittivity was typically 2% from the measured one, and at worst 35% too low."}, "notes": ["The indices and the reflectance, at normal incidence, hold well below the gap and above the vibrations, and the polarisability is by Clausius and Mossotti's relation. A single permittivity is a mean over directions, and the single index and the reflectance follow from the mean electronic permittivity. The principal indices are listed lowest first, and the birefringence is their spread.", "Tensors have x along a and y in the plane of a and b, and a Born tensor is that of the atom at its site's listed position, with a row for each direction of the field.", "The structure's stability wasn't tested in HSE06.", "The values leave out spin–orbit coupling."], "caution": "Some of these results are doubtful; see the notes after them.", "values": {"electronic_permittivity": 18.8, "refractive_index": 4.34, "principal_refractive_indices": [4.302, 4.31, 4.394], "birefringence": 0.092, "reflectance_below_the_gap": 0.391, "electronic_polarisability_Å3_per_formula_unit": 12.9, "electronic_permittivity_tensor": [[18.6, 0, 0], [0, 18.5, 0], [0, 0, 19.3]], "born_charges_e": [{"site": "Pt", "mean": -2.46, "tensor": [[-2.43, -0.17, 0.66], [-0.54, -2.6, 0.48], [0.51, 0.78, -2.37]]}, {"site": "Sn", "mean": 3.92, "tensor": [[3.91, 0.12, 0.25], [-0.09, 3.88, -0.2], [0.19, -0.03, 3.97]]}, {"site": "Se", "mean": -1.46, "tensor": [[-1.48, -0.54, -0.08], [-0.4, -1.28, 0.2], [-0.25, 0.67, -1.61]]}]}, "structure": {"cell": {"a": 6.319, "b": 6.335, "c": 6.297}, "sites": [["Pt", "4a", 0.0009, 0.2457, 0], ["Sn", "4a", 0.1207, 0.6276, 0.1201], ["Se", "4a", 0.1223, 0.1286, 0.3783]], "relaxed_in": "r²SCAN", "starting_structure": "a calculated one from the Materials Cloud three-dimensional crystals database, as copied in the data set Massive Atomic Diversity"}, "ground_state": {"method": "r²SCAN", "program": "dft", "energy_above_hull_meV_per_atom": 0, "magnetic_order": "none"}, "notes_on_the_results": {"notes": ["The DFT code puts the error of ε∞ from its k-points at 0.24, or 1.3% of its mean, which is within the 5% that we allow.", "Where the gap without exact exchange is narrow or closed, as it is here, HSE06's electronic permittivity can be far off.", "The remaining notes are on the crystal's structure and ground state.", "In r²SCAN, a gap as narrow as this crystal's is often half the real one, or less."]}, "run_times": {"this_property": ["HSE06 single point (12 atoms, 36 k-points): 28 s on 16 vCPUs (AMD EPYC).", "HSE06 DFPT permittivity and Born charges with their ground state (12 atoms, 36 k-points, 10×10×10 k-mesh for the field's response in a reduced basis, 2×2×2 k-mesh for the exact exchange in that response): 31 min on 32 vCPUs (Intel Xeon).", "Together these used 17 vCPU-hours."]}}